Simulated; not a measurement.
{"formula": "CuInTe2", "space_group": "P-4m2", "property": "band gap under pressure", "method": {"name": "r²SCAN+rVV10, from cells of slightly less and more volume with the shape and atoms relaxed, at 0 K", "program": "dft", "known_error": "In our tests of r²SCAN on nine mostly stiff crystals without moments, the gap's dE/d ln V was on average 1.0 eV from the measured one and its dE/dP 7 meV per GPa, though a soft crystal's error per GPa can be many times that."}, "notes": ["The remaining notes are on the crystal's structure and ground state.", "The ground state's two gaps alone don't show whether spin–orbit coupling has inverted the bands.", "r²SCAN+rVV10 puts Cu's and Ag's filled d levels too high, so such a compound's gap is typically 0.6 to 1.1 eV too narrow, and can close.", "With spin–orbit coupling a gap in r²SCAN+rVV10 is usually too narrow, unless the bands are inverted, so it needn't be nearer the real one than the gap without."], "caution": "Some of these results are doubtful; see the notes after them.", "structure": {"cell": {"a": 4.39, "c": 6.194}, "sites": [["Cu", "1a", 0, 0, 0], ["In", "1c", 0.5, 0.5, 0.5], ["Te", "2g", 0, 0.5, 0.217]], "relaxed_in": "r²SCAN+rVV10", "starting_structure": "a calculated one from the Materials Project"}, "values": {"gap_slope_with_pressure_meV_per_GPa": 63.5, "gap_slope_with_log_volume_eV": -3.33, "least_direct_gap_slope_with_log_volume_eV": -3.33, "hydrostatic_bulk_modulus_GPa": 52.4}, "measured": ["Measured on CuInTe2 (chalcopyrite, I-42d): bulk modulus 45.4 GPa.", "Measured on CuInTe2 (I-42d): bulk modulus 45 GPa (at room temperature).", "Measured on InCuTe2 (I-42d): bulk modulus 36 GPa."], "ground_state": {"method": "r²SCAN+rVV10", "program": "dft", "energy_above_hull_meV_per_atom": 0, "band_gap_eV": 0.34, "band_gap_with_spin_orbit_eV": 0.17, "magnetic_order": "none"}, "notes_on_the_results": {"notes": ["With 1% less and more volume (steps of 0.01 in ln V), and the shape and atoms relaxed, the pressure changes by +0.54 and −0.51 GPa, which is a bulk modulus of 52.4 GPa. Each 1% of volume changes a by 0.35% and c by 0.31%.", "The r²SCAN+rVV10 gap changes by +33 meV when squeezed and by −33 meV when stretched, so dE/d ln V is −3.33 eV and dE/dP is 63.5 meV per GPa.", "The gap stays direct, so the least direct gap has nearly the same slope.", "Spin–orbit coupling may invert the bands, and these values, which leave it out, could then be far off."]}, "run_times": {"this_property": ["r²SCAN+rVV10 relaxation in a fixed cell, 5 runs (4 atoms, 288 k-points): from 7 s (1 step) to 11 s (3 steps) on 4 vCPUs (AMD EPYC), summing to 42 s.", "r²SCAN+rVV10 single point with band energies, 3 runs (4 atoms, 245 k-points, bands at 42 k-points): 9 s each on 4 vCPUs (AMD EPYC), summing to 27 s.", "Together these used 4.6 vCPU-minutes."]}}